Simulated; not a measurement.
{"formula": "SrCa3Al8", "space_group": "R3m", "property": "surface energy and work function", "of": {"face": "(0 0 0 1)", "terminations": ["3 Al, with Ca at 1.72 Å, Al at 2.29 Å, Ca at 2.87 Å, 3 Al at 4.58 Å and Ca at 6.34 Å beneath it as cut", "Sr, with Al at 0.58 Å beneath it as cut"]}, "method": {"name": "r²SCAN on a slab", "program": "dft", "known_error": "In our r²SCAN tests, work functions were 0.2 eV too low on average and up to 0.7 (37 faces of 16 crystals), and five elements' mean surface energies within 21% of measurement; compounds' are untested."}, "notes": ["The surface stress is rough: in our test on one face of a metal, it went from 0.8 to 1.9 N/m with the mesh and the thickness.", "The cut breaks 21.3 Sr–Al (3.36 Å), 10.7 Al–Al (2.88 Å), 10.7 Ca–Al (3.39 Å) and 3.6 Sr–Ca (3.50 Å) bonds per nm², for the two new faces together.", "The slab's two sides differ, so its energy and stress are their means, and any pair of numbers is in the order of the terminations.", "The slab is bare and stoichiometric. A learned potential (PET-OMat) chose its cut and starting positions, from which r²SCAN relaxed it, with its middle held. A reconstruction may have been missed, and no other thickness was tried."], "structure": {"cell": {"a": 5.697, "c": 27.899}, "sites": [["Sr", "3a", 0, 0, 0], ["Ca", "3a", 0, 0, 0.1255], ["Ca", "3a", 0, 0, 0.5001], ["Ca", "3a", 0, 0, 0.6243], ["Al", "3a", 0, 0, 0.3124], ["Al", "3a", 0, 0, 0.8125], ["Al", "9b", 0.1663, 0.8337, 0.3971], ["Al", "9b", 0.1672, 0.8328, 0.8946]], "relaxed_in": "r²SCAN", "starting_structure": "a calculated one from the Alexandria database", "slab": {"atoms": 24, "thickness_A": 18.6, "surface_cell": {"a": 5.7, "b": 5.7, "gamma": 120.0}}}, "values": {"mean_surface_energy_J_per_m2": 0.93, "work_function_eV": [4.4, 2.34], "mean_tensile_surface_stress_averaged_over_directions_N_per_m": 1.4, "outer_atoms_move_out_from_slab_middle_A": [{"Al": -0.03}, {"Sr": 0.24}]}, "ground_state": {"method": "r²SCAN", "program": "dft", "energy_above_hull_meV_per_atom": 11, "magnetic_order": "none"}, "notes_on_the_results": {"notes": ["Another cut of this face gives 0.88 J/m², as the mean of its two sides."]}, "run_times": {"this_property": ["The learned potential PET-OMat, first guess at the structure, which DFT may not use (12 atoms): 10 s on 4 vCPUs (AMD EPYC).", "The learned potential PET-OMat, screening and relaxations of candidate slabs, 3 runs (at most 112 atoms): from 88 s (1 face) to 4.8 min (12 faces) on 16 vCPUs (AMD EPYC), summing to 8.1 min.", "r²SCAN relaxation in a fixed cell, 6 runs (cell with vacuum): from 21 s (24 atoms, 49 k-points, 4 steps) to 1.7 min (36 atoms, 28 k-points, 4 steps) on 16 vCPUs (Intel Xeon), summing to 6.7 min.", "r²SCAN single point, 10 runs: from 18 s (24 atoms, 100 k-points, cell with vacuum) to 2.5 min (48 atoms, 60 k-points, cell with vacuum) on 16 vCPUs (Intel Xeon), summing to 14 min.", "Together these used 7.6 vCPU-hours.", "These runs were for 6 cuts of its faces together."]}}